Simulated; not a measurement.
{"formula": "Cs2AgLaI6", "space_group": "P-3m1", "property": "band gap", "method": {"name": "HSE06, without phonons or spin–orbit coupling, but for the values that name the coupling", "program": "dft", "known_error": "In our tests on 80 compounds of Cu or Ag, HSE06 missed the measured gap by 0.35 eV on average, and was usually too narrow."}, "notes": ["HSE06's band edges were sought on its k-mesh, at points where the ground state's bands lie at or near their edges, and where its own levels pointed to a narrower gap. So a place that symmetry doesn't fix is usually taken from those bands, and is only rough.", "The change that spin–orbit coupling makes to the gap is from HSE06 made self-consistent with it.", "Coordinates of k are in the reciprocal axes of the conventional cell."], "structure": {"cell": {"a": 8.431, "c": 7.103}, "sites": [["Cs", "2d", "1/3", "2/3", 0.2501], ["Ag", "1a", 0, 0, 0], ["La", "1b", 0, 0, 0.5], ["I", "6i", 0.1739, 0.8261, 0.76]], "relaxed_in": "r²SCAN+rVV10", "starting_structure": "a calculated one from the Alexandria database"}, "values": {"band_gap_eV": 3.37, "gap_type": "indirect", "valence_top_at": "near k = (0.33, 0, 0.33)", "conduction_bottom_at": "Γ", "least_direct_gap_eV": 3.44, "least_direct_gap_at": "near k = (0.02, 0, 0.26)", "band_gap_with_spin_orbit_eV": 3.24, "least_direct_gap_with_spin_orbit_eV": 3.29}, "ground_state": {"method": "r²SCAN+rVV10", "program": "dft", "energy_above_hull_meV_per_atom": 6, "band_gap_eV": 2.8, "band_gap_with_spin_orbit_eV": 2.72, "magnetic_order": "none"}, "run_times": {"this_property": ["HSE06 single point with band energies, 2 runs (10 atoms): 10 s (9 k-points, bands at 3 k-points) and 21 s (36 k-points, bands at 5 k-points) on 16 vCPUs (AMD EPYC).", "HSE06+SOC single point with band energies (10 atoms, 9 k-points, bands at 3 k-points): 2.7 min on 32 vCPUs (Intel Xeon).", "Together these used 95 vCPU-minutes."]}}